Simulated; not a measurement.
{"formula": "SiSe2", "space_group": "Ibam", "property": "relaxed structure and ground state", "method": {"name": "r²SCAN", "program": "ABINIT 10.8.3", "in_general": "The crystal is relaxed with density functional theory in ABINIT, a plane-wave PAW code, using r²SCAN, a meta-GGA functional, with spin. DFT starts from a learned potential's guess (PET-MAD or PET-OMat) where that lies near the starting structure, and from the starting structure too where the guess goes far. A few collinear magnetic orders are tried wherever a moment survives, and the relaxation keeps the starting symmetry unless such an order lowers it. All this is at 0 K, for perfectly ordered crystals, without zero-point energy, spin–orbit coupling, a Hubbard U or long-range dispersion forces. ABINIT's PAW files are the JTH set, which was made with PBE."}, "values": {"volume_Å3_per_atom": 30.54, "density_g_per_cm3": 3.37, "formation_energy_eV_per_atom": -0.52, "band_gap_eV": 2.3, "least_direct_gap_eV": 2.41, "magnetic_order": "none"}, "structure": {"cell": {"a": 6.269, "b": 9.951, "c": 5.875}, "sites": [["Si", "4a", 0, 0, 0.25], ["Se", "8j", 0.2021, 0.1209, 0]], "relaxed_in": "r²SCAN", "starting_structure": "a measured one from the Crystallography Open Database", "before_relaxation": {"space_group": "Ibam", "cell": {"a": 5.998, "b": 9.669, "c": 5.851}, "sites": [["Si", "4a", 0, 0, 0.25], ["Se", "8j", 0.2116, 0.1234, 0]]}}, "measured": ["Measured at an unlisted temperature: a = 5.998 Å, b = 9.669 Å and c = 5.851 Å (Peters and Krebs, Acta Crystallographica B 38, 1270, 1982; COD 2107125). The relaxed volume is 8.0% larger. In the measured cell, the relaxed fractional coordinates put every atom within 0.07 Å of its measured place."], "notes_on_the_results": {"notes": ["Relaxed SiSe₂: space group Ibam, 6 atoms in the primitive cell, 30.54 Å³ per atom, 3.37 g/cm³", "Neighbours: Si has 4 Se at 2.28 Å [SiSe₄ tetrahedron, angles 100 to 116°]. Se has 2 Si at 2.28 Å (80° apart). The shortest Si–Si distance is 2.94 Å.", "The strongest bonds, judged by their lengths, form chains, and the shortest contact between those is Se–Se at 3.95 Å.", "Formation energy: −0.520 eV per atom, from Si (space group Fd-3m) and trigonal Se (space group P3_121).", "Magnetism: no moments survive from a start with parallel spins.", "Band gap (r²SCAN): 2.30 eV, indirect, from a point near k = (0.61, 0, 0) to the zone-boundary point k = (0, 1, 0). The least direct gap is 2.41 eV, at the zone-boundary point k = (0, 1, 0). Here k is in the reciprocal axes of the conventional cell."]}, "run_times": {"this_calculation": ["ABINIT, r²SCAN single point (6 atoms, 3×3×3 k-mesh, spin-polarised, light settings): 52 s on 16 vCPUs (Intel Xeon).", "The learned potential PET-OMat, finite-difference Hessian to precondition DFT's relaxation, 2 runs (6 atoms): 8 to 9 s each on 4 vCPUs (AMD EPYC).", "ABINIT, r²SCAN relaxation, 2 runs (6 atoms): 3.4 min (5×5×5 k-mesh, 3 steps) and 3.8 min (3×3×3 k-mesh, 5 steps) on 16 vCPUs (Intel Xeon).", "ABINIT, r²SCAN single point with band energies (6 atoms, 48 k-points, bands at 88 k-points): 2.6 min on 16 vCPUs (AMD EPYC).", "Together these used 2.9 vCPU-hours."]}}